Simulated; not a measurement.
{"formula": "FeNi4Zn3", "space_group": "P4/mmm", "property": "relaxed structure and formation energy", "method": {"name": "r²SCAN", "program": "dft", "known_error": "On magnetic metals in our tests, it missed measured formation enthalpies by 0.08 eV per atom and volumes by 2% on average. Its competing phases and elements may have used any of our builds. Put on one zero, their energies agreed within 0.13 meV per atom in nine of ten, but about one magnetic run in fifty ended in another state."}, "notes": ["A learned potential took the relaxation's first steps, and DFT finished it. No distortion of lower symmetry was looked for, except any that an order of spins or orbitals brings, so the crystal may be unstable against one.", "The hull is built from a list of measured and predicted phases of these elements, in the same method. Most of those were relaxed by a learned potential and then loosely by DFT, which in a few left the potential's cell as it was.", "In our tests the cohesive energies of 22 transition metals missed by 0.4 eV per atom on average, and a compound carries its elements' errors in proportion.", "The states at the Fermi level are averaged over about 0.1 eV.", "A label such as Ni1 counts that element's sites, in the structure's order.", "The formation energy is relative to ferromagnetic bcc Fe, ferromagnetic fcc Ni and hcp Zn.", "Our list of phases has no other structure of this formula, so none was compared.", "r²SCAN puts the magnetic metals Cr, Fe and Co too low in energy beside many of their compounds, so one that has been made can seem unstable, most of all where that element is among its competing phases. In our tests, the formation energies of CoSb, Co₂P, Zr₂Co, HfCo₂, FeGe, FeSi and Cr₃Si lay about 0.1 to 0.2 eV per atom above measured ones, but those of Pt's alloys with Cr or Fe (CrPt₃, FePt, FePt₃ and Fe₃Pt) lay about as far below.", "r²SCAN can give a metal moments that are too large, or that the real one lacks, and can choose the wrong order."], "caution": "Some of these results are doubtful; see the notes after them.", "structure": {"cell": {"a": 2.676, "c": 12.897}, "sites": [["Fe", "1a", 0, 0, 0], ["Ni", "2h", 0.5, 0.5, 0.1214], ["Ni", "2h", 0.5, 0.5, 0.375], ["Zn", "1b", 0, 0, 0.5], ["Zn", "2g", 0, 0, 0.2502]], "relaxed_in": "r²SCAN", "before_relaxation": {"source": "a calculated one from the Alexandria database", "space_group": "P4/mmm", "cell": {"a": 2.672, "c": 13.363}, "sites": [["Fe", "1a", 0, 0, 0], ["Ni", "2h", 0.5, 0.5, 0.1213], ["Ni", "2h", 0.5, 0.5, 0.3746], ["Zn", "1b", 0, 0, 0.5], ["Zn", "2g", 0, 0, 0.2491]]}}, "values": {"formation_energy_eV_per_atom": -0.198, "energy_above_hull_meV_per_atom": 18, "cohesive_energy_eV_per_atom": 3.66, "band_gap_eV": 0.0, "states_at_fermi_level_per_eV_per_atom": 0.43, "unenhanced_sommerfeld_coefficient_mJ_per_K2_per_mol_of_atoms": 1.02, "density_g_per_cm3": 8.75, "volume_Å3_per_atom": 11.54, "magnetic_order": "antiferromagnetic", "kind_of_order_is_decided_in_this_method": false, "net_moment_μB_per_formula_unit": 0.0, "dimensions_of_bonding": 3, "is_polar": false, "nearest_neighbours_Å": {"Fe–Ni": 2.46, "Ni–Zn": 2.48}, "neighbours": {"Fe": "8 Ni at 2.46 Å and 4 Fe at 2.68 Å [cuboctahedron]", "Ni1": "4 Fe at 2.46 Å, 4 Zn at 2.52 Å and 4 Ni at 2.68 Å [cuboctahedron]", "Ni2": "8 Zn (4 at 2.48 and 4 at 2.49 Å) and 4 Ni at 2.68 Å [cuboctahedron]", "Zn1": "8 Ni at 2.49 Å and 4 Zn at 2.68 Å [cuboctahedron]", "Zn2": "8 Ni (4 at 2.48 and 4 at 2.52 Å) and 4 Zn at 2.68 Å [cuboctahedron]"}, "shortest_distances_of_other_pairs_Å": {"Fe–Zn": 3.23}, "lowest_mixture_of_other_formulas": [{"formula": "NiZn", "space_group": "P4/mmm", "share_of_atoms": 0.75, "formation_energy_eV_per_atom": -0.254, "structure_is_from": "the Materials Project"}, {"formula": "FeNi", "space_group": "P4/mmm", "share_of_atoms": 0.25, "formation_energy_eV_per_atom": -0.105, "structure_is_from": "the Materials Project"}], "energy_above_that_mixture_meV_per_atom": 18}, "notes_on_the_results": {"notes": ["The relaxed crystal is itself among the listed phases, one from Alexandria.", "The magnetic order is undecided, since the lowest states are too close to rank with confidence."]}, "run_times": {"relaxation_and_ground_state": ["The learned potential PET-OMat, first guess at the structure, which DFT may not use (8 atoms): 16 s on 4 vCPUs (Intel Xeon).", "r²SCAN single point, 4 runs (spin-polarised): from 13 s (8 atoms, 972 k-points) to 1.7 min (32 atoms, 128 k-points, light settings) on 4 vCPUs, summing to 2.5 min.", "r²SCAN single point, 2 runs (32 atoms, 128 k-points, spin-polarised, light settings): 40 to 41 s each on 16 vCPUs.", "r²SCAN relaxation (8 atoms, 392 k-points, spin-polarised, 6 steps): 19 s on 4 vCPUs (Intel Xeon 6975P-C).", "r²SCAN relaxation (8 atoms, 972 k-points, spin-polarised, 4 steps): 26 s on 16 vCPUs (Intel Xeon).", "r²SCAN single point, 10 runs: from 9 s (8 atoms, 324 k-points, light settings) to 32 s (8 atoms, 968 k-points, spin-polarised) on 4 vCPUs (AMD EPYC), summing to 3.0 min.", "r²SCAN single point, 4 runs (spin-polarised): from 12 s (16 atoms, 200 k-points, light settings) to 28 s (32 atoms, 162 k-points, light settings) on 16 vCPUs (AMD EPYC), summing to 68 s.", "r²SCAN relaxation (8 atoms, 968 k-points, spin-polarised, 4 steps): 16 s on 16 vCPUs (AMD EPYC).", "r²SCAN single point with band energies (16 atoms, 484 k-points, bands at 147 k-points, spin-polarised): 33 s on 16 vCPUs (AMD EPYC).", "Together these used 84 vCPU-minutes."]}}